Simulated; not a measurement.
{"formula": "LiNpCl5", "space_group": "C2/c", "property": "magnetic ground state among collinear orders", "method": {"name": "r²SCAN+U (U = 1 eV on Np)", "program": "dft", "known_error": "Our tests don't give its error for the magnetic order of a compound of Np or Pu, and it can choose the wrong order, or give one to a crystal that really has none."}, "notes": ["The moments are spins alone, and a site's is that within a sphere whose radius is about 0.4 of its atom's shortest bond.", "The values with spin–orbit coupling rest on a further run, with no atom moved and the spins started along c. All the others leave it out. A small change in an actinide's spin doesn't show that the coupling matters little.", "The moments on neptunium are the spins alone, without the orbital moment, which opposes the spin and is usually as large or larger. The real moments on neptunium, and their order, may be quite different, or they may vanish."], "caution": "Some of these results are doubtful; see the notes after them.", "structure": {"cell": {"a": 10.262, "b": 9.534, "c": 10.038, "beta": 118.67}, "sites": [["Li", "4e", 0, 0.1393, 0.25], ["Np", "4c", 0.25, 0.25, 0], ["Cl", "4e", 0, 0.6671, 0.25], ["Cl", "8f", 0.1227, 0.2987, 0.163], ["Cl", "8f", 0.1655, -0.0088, 0.9657]], "relaxed_in": "r²SCAN+U (U = 1 eV on Np)", "starting_structure": "a calculated one from the Alexandria database"}, "values": {"magnetic_order": "ferromagnetic", "kind_of_order_is_decided_in_this_method": false, "net_moment_μB_per_formula_unit": 3.0, "magnetisation_T": 0.16, "site_moments_μB": {"Np": 2.86}, "with_spin_orbit": {"sizes_of_spin_moments_μB": {"Np": 2.72}, "net_spin_moment_μB_per_formula_unit": 2.88}, "without_it_on_the_same_k_points": {"sizes_of_spin_moments_μB": {"Np": 2.86}, "net_spin_moment_μB_per_formula_unit": 3.0}, "list_of_orders": [{"order": "spins opposed in none of the Np–Np pairs at 5.18 Å, all at 6.92 Å and all at 7.00 Å", "energy_meV_per_magnetic_atom": 0.0}, {"order": "parallel spins", "energy_meV_per_magnetic_atom": 0}, {"order": "spins opposed in half of the Np–Np pairs at 5.18 Å, half at 6.92 Å and none at 7.00 Å", "energy_meV_per_magnetic_atom": 0.0}, {"order": "spins opposed in half of the Np–Np pairs at 5.18 Å, half at 6.92 Å and all at 7.00 Å", "energy_meV_per_magnetic_atom": 0.1}, {"order": "spins opposed in all of the Np–Np pairs at 5.18 Å, none at 6.92 Å and all at 7.00 Å", "energy_meV_per_magnetic_atom": 0.2}]}, "ground_state": {"method": "r²SCAN+U", "program": "dft", "energy_above_hull_meV_per_atom": 20}, "notes_on_the_results": {"notes": ["By their coarse meshes of k-points, the list's energies can be several meV off.", "The lowest orders that were compared lie within 1 meV per magnetic atom of each other, so in this method the crystal would order only below about 10 K, if at all, unless other pairs of spins couple more strongly.", "The magnetic order is undecided, since the lowest states are too close to rank with confidence. One of them has opposed spins and no net moment, and the values are for another. The pairs that Cl bridges at over 140° are Np–Cl–Np at 5.18 Å (146°).", "This is the lowest state found from eight collinear starts. The list's distances and energies, per Np, are from rougher runs with fewer k-points, on the structure relaxed from parallel spins. With the full k-points, and relaxed only where that promised a gain, the best other state lies within 0.1 meV per Np of it. The gap depends on the order: in r²SCAN+U and on the same k-points, another state, with opposed spins and no net moment, has a gap that is 0.10 eV wider. In the rougher runs, an opposed order at +0.9 meV per Np has a gap in r²SCAN+U that is 0.22 eV wider than parallel spins'. The list leaves out further states, from +0.1 up.", "The electrons with a U may settle in several states, and this is the lowest that a search found in this cell."]}}